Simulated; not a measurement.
{"step": "AlH2(CH3)* → AlH2* + CH3*", "face": "NiAl(110)", "about": "Part of a network of reactions for the thermal atomic layer deposition of NiAl on itself. The slab was cut from the crystal at rev-vdW-DF2's lattice (a = 2.881 Å), and is 6.2 Å thick, with its lowest 50% of atoms held and Al and Ni outermost. In rev-vdW-DF2 it had the lowest surface energy of 8 endings of 5 low-index faces that aren't polar, each in its smallest cell, at chemical potentials midway between those of the film's equilibria with its two neighbouring solids. In rev-vdW-DF2's tests of this slab with Cl, CO and an adatom, a finer k-mesh than the energies' moved an energy of adsorption by up to 0.02 eV (1.2%), a wider cell (where the site was the same) by 0.01 eV (1.1%), and more held layers by 0.04 eV (2.9%), where the percentages are of those energies' mean size.", "method": "Plane-wave PAW DFT in our DFT code. rev-vdW-DF2 made the structures and vibrations, from starts that learned potentials proposed, and r²SCAN+rVV10, optB88-vdW and RPBE are single points on those structures. optB88-vdW is close kin to rev-vdW-DF2, so their agreement shows little, and RPBE has no dispersion, so it binds large fragments too weakly. A star marks what is adsorbed. Each fragment is alone in its cell on a clean face, where a film that grows is crowded and rough. Energies are electronic, with no zero-point energy unless they say so. The slab is Al32Ni32, with its lowest 32 atoms held, in a cell of 0.94 nm² by 22.5 Å, with a dipole correction. Its k-mesh is 2×2 shifted for structures and 3×3 for energies, which are extrapolated from a Gaussian smearing of 0.2 eV. Each energy had a search for lower electronic states. rev-vdW-DF2's also tested for a magnet, and the other methods have spin only where it found one. Wavenumbers are with the slab held still, so by the reduced mass the stretch of a bond to one of its atoms is too low, by up to about half where that atom is much the lighter. Reactants and products are each at their lowest found, and apart, from runs that aren't among those timed here. Free molecules and solids were relaxed in rev-vdW-DF2 too, in cells and meshes of their own, and each method has one cutoff for them and the slab. Atoms count as bonded within 1.22 times the sum of their covalent radii plus 0.1 Å, and hollows of different stacking aren't told apart.", "search": "The learned potential PET-MAD began 18 scans and 40 guesses with the bonds half made, and refined the lowest, which it also tried at 24 other places. Another learned potential climbed from 32 copies of the lowest tops. DFT tried 1 of the lowest paths, and a lower one may exist. Moves between sites and conformers are taken to be faster than the step. One calculator jumped between all these structures, which is the likely cause of any warning on its trajectory's energy.", "known_errors": ["Against 15 barriers of small molecules on Ru, Rh, Ir and NiAl, derived from measurements (three are those of functionals that match molecular beams, one of them RPBE), the mean absolute error was 0.41 eV (46% of the mean size) in rev-vdW-DF2, 0.50 (55%) in r²SCAN+rVV10, 0.35 (39%) in optB88-vdW and 0.16 (18%) in RPBE. On average rev-vdW-DF2 put the 7 from the gas 0.56 eV (77%) too low, the 5 splittings on the surface 0.29 eV (31%) too low and the 3 recombinations 0.28 eV (22%) too high. In rev-vdW-DF2, 29 differences between them of over 0.2 eV (0.87 on average) were 58% off, and 86% had the right sign. So rev-vdW-DF2 missed our pass mark (0.2 eV and 25%, with differences under 50% off and 85% right in sign). RPBE met it. Trends between faces are barely tested. No measured case had a halogen, a precursor or a large ligand, or was on Mo or a silicide.", "In all 26 whole reactions that were checked against tabulated enthalpies (of metal halides, carbonyls and RuO₄), all four methods put the way from the gaseous precursor to the film too far uphill, by a mean 1.6 to 1.9 eV a molecule (47% to 57% of the mean size). Their spread doesn't show this error, and how it's shared among the steps is unknown.", "A random 162 steps were searched again on PET-MAD alone, about three times as hard and from another seed. In rev-vdW-DF2 its top was over 0.1 eV lower (about 14% of a typical barrier) in 24, and that much higher in 11. Only 10 of the lower ones were converged saddles that lead to the products, and those were at most 0.5 eV lower.", "As a test of the program alone, VASP made r²SCAN+rVV10 single points on the same structures for 1099 steps of smaller fragments without spin. Its barriers differed from our DFT code's by a mean 0.004 eV (0.6% of their mean size), and by at most 0.03."], "outcome": "The top is a saddle that was converged on DFT's forces, with a negative curvature along its mode. DFT relaxations from its two sides gave the structures before and after it. Those could stop at 0.05 eV/Å, so either may be a shelf and no true minimum.", "top_above_the_reactants_eV": {"rev-vdW-DF2": 0.83, "r²SCAN+rVV10": 0.85, "optB88-vdW": 0.85, "RPBE": 1.05, "range": "0.22 eV, 25% of their mean size (0.02 eV without RPBE)"}, "top_above_the_free_molecule_eV": {"rev-vdW-DF2": -1.33, "r²SCAN+rVV10": -1.71, "optB88-vdW": -1.22, "RPBE": -0.55, "range": "1.16 eV, 96% of their mean size (0.49 eV without RPBE)", "signs": "agree"}, "reaction_energy_eV": {"rev-vdW-DF2": 0.72, "r²SCAN+rVV10": 0.65, "optB88-vdW": 0.81, "RPBE": 0.93, "range": "0.28 eV, 36% of their mean size (0.16 eV without RPBE)", "signs": "agree"}, "rates": {"about": "By transition-state theory, at kT/h over the highest in free energy of the top and the two sides, with no tunnelling, diffusion or count of equivalent paths. Where two fragments meet, a constant is per site, and is to be multiplied by both coverages. The adsorbate's atoms vibrate harmonically on a rigid slab, with imaginary modes and those under 50 cm⁻¹ raised to that, which understates the entropy of what is loosely bound.", "°C": [200, 300, 400], "forward": {"rev-vdW-DF2_zero_point_change_to_the_top_eV": -0.06, "rev-vdW-DF2_prefactor_over_the_top_at_300_°C_per_s": "1.2e+12", "log10_rate_constant_per_s": {"rev-vdW-DF2": [3.8, 5.3, 6.3], "r²SCAN+rVV10": [3.6, 5.1, 6.2], "optB88-vdW": [3.5, 5.1, 6.1], "RPBE": [1.5, 3.4, 4.7], "range": [2.3, 1.9, 1.6], "range_without_RPBE": [0.3, 0.2, 0.2]}}, "backward": {"rev-vdW-DF2_zero_point_change_to_the_top_eV": 0.01, "rev-vdW-DF2_prefactor_over_the_top_at_300_°C_per_s": "4.6e+12", "log10_rate_constant_per_s": {"rev-vdW-DF2": [11.4, 11.6, 11.8], "r²SCAN+rVV10": [10.4, 10.8, 11.1], "optB88-vdW": [12.2, 12.2, 12.3], "RPBE": [11.4, 11.6, 11.8], "range": [1.8, 1.4, 1.2], "range_without_RPBE": [1.8, 1.4, 1.2]}}, "from_the_gas": {"about": "Of an ideal gas that is trapped at every collision, and then either leaves or takes this step, on 15 sites a nm².", "collisions_per_site_and_s_at_10_Pa": [12000.0, 11000.0, 10000.0], "log10_chance_per_collision": {"rev-vdW-DF2": [0.0, 0.0, 0.0], "r²SCAN+rVV10": [0.0, 0.0, 0.0], "optB88-vdW": [0.0, 0.0, 0.0], "RPBE": [-0.2, -0.7, -1.2], "range": [0.2, 0.7, 1.2], "range_without_RPBE": [0.0, 0.0, 0.0]}}}, "in_rev-vdW-DF2": {"apart": {"AlH2(CH3)*": "Al to 2 Al and 2 Ni; H to 1 Ni; H to 1 Al", "AlH2*": "Al to 2 Al and 2 Ni; H to 1 Ni", "CH3*": "C to 1 Al and 2 Ni"}, "along_the_path": {"before": {"eV_against_the_top_on_the_structures_mesh": -0.86, "parting_Al1–C2_Å": 1.96, "bonded": "Al to 2 Al and 2 Ni; H to 1 Ni; H to 1 Al"}, "top": {"eV_against_the_top_on_the_structures_mesh": 0.0, "parting_Al1–C2_Å": 2.98, "bonded": "Al to 2 Al and 2 Ni; C to 1 Al; H to 1 Ni"}, "after": {"eV_against_the_top_on_the_structures_mesh": -0.03, "parting_Al1–C2_Å": 3.28, "bonded": "Al to 2 Al and 2 Ni; C to 1 Al and 1 Ni; H to 1 Ni"}}, "at_the_top": {"bonds_to_the_slab_Å": {"Al1–Ni(s)": [2.34, 2.42], "Al1–Al(s)": [2.76, 2.81], "C2–Al(s)": [2.08], "H6–Ni(s)": [1.56]}, "own_bonds_Å": {"C2–H3": 1.12, "C2–H4": 1.1, "C2–H5": 1.1, "Al1–H6": 1.85, "Al1–H7": 1.58}, "bader_charge_e": -0.06, "bader_charges_e": {"Al1": 1.77, "C2": -0.68, "H3": -0.01, "H4": -0.0, "H5": 0.02, "H6": -0.47, "H7": -0.68}, "work_function_eV": {"clean": 4.89, "with_it": 4.72}, "d_band_centre_of_the_bonded_atoms_when_clean_eV": -1.53, "largest_move_of_a_slab_atom_Å": 0.17, "wavenumbers_cm-1": "96i 120 148 168 248 299 359 386 433 457 561 612 913 1182 1346 1366 1594 1885 2735 2913 2992", "structure_Å": "Al1 0.00 0.00 1.80; C2 -2.69 1.28 1.96; H3 -3.81 1.28 1.92; H4 -2.44 0.45 2.65; H5 -2.42 2.24 2.43; H6 -1.14 -1.43 1.51; H7 0.11 0.07 3.38; Al(s) -1.80 1.17 0.08; Al(s) 1.67 -1.29 -0.05; Ni(s) 0.75 1.08 -0.13; Ni(s) -0.89 -1.31 -0.03"}}, "notes": ["No barrier was sought between the gas and its adsorbed state."], "run_times": ["a search for a fragment's poses with the learned potential PET-MAD (71 atoms): 178 s on 16 vCPUs (AMD EPYC).", "a search for a step's saddles with the learned potential PET-MAD (71 atoms): 662 s on 16 vCPUs (AMD EPYC).", "rev-vdW-DF2 search for a saddle and its ends in our DFT code, with the learned potential PET-MAD choosing the steps (71 atoms): 374 s on 16 vCPUs (AMD EPYC).", "rev-vdW-DF2 relaxation of a slab in our DFT code (64 atoms): 23 s on 16 vCPUs (AMD EPYC).", "rev-vdW-DF2 single point on a slab in our DFT code, with a search for lower electronic states, 3 runs (64 to 71 atoms): 11 to 206 s each on 16 vCPUs (AMD EPYC).", "r²SCAN+rVV10 single point on a slab in our DFT code, with a search for lower electronic states, 2 runs (64 to 71 atoms): 71 to 105 s each on 16 vCPUs (AMD EPYC).", "optB88-vdW single point on a slab in our DFT code, with a search for lower electronic states, 2 runs (64 to 71 atoms): 18 to 31 s each on 16 vCPUs (AMD EPYC).", "RPBE single point on a slab in our DFT code, with a search for lower electronic states, 2 runs (64 to 71 atoms): 17 to 28 s each on 16 vCPUs (AMD EPYC).", "searches for saddles and their ends with a learned potential, and not DFT (71 atoms): 20 s on one shared H100.", "rev-vdW-DF2 force constants of an adsorbate by finite differences in our DFT code, 2 runs (71 atoms): 214 to 249 s each on 16 vCPUs (AMD EPYC)."]}